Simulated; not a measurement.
{"formula": "IrAsS", "space_group": "P2_13", "property": "electronic permittivity and Born charges", "method": {"name": "HSE06 perturbation theory, with the ions held, on the structure from r²SCAN", "program": "dft", "known_error": "In our tests of HSE06 on 19 crystals without moments, the electronic permittivity was typically 2% from the measured one, and at worst 35% too low."}, "notes": ["The indices and the reflectance, at normal incidence, hold well below the gap and above the vibrations, and the polarisability is by Clausius and Mossotti's relation.", "Tensors have x along a and y in the plane of a and b, and a Born tensor is that of the atom at its site's listed position, with a row for each direction of the field.", "The structure's stability wasn't tested in HSE06.", "The values leave out spin–orbit coupling.", "The remaining notes are on the crystal's structure and ground state.", "The gap in r²SCAN is typically 20 to 30% too narrow, by our tests."], "structure": {"cell": {"a": 5.811}, "sites": [["Ir", "4a", 0.2531, 0.2531, 0.2531], ["As", "4a", 0.6331, 0.6331, 0.6331], ["S", "4a", 0.8628, 0.8628, 0.8628]], "relaxed_in": "r²SCAN", "starting_structure": "a calculated one from the Materials Project"}, "values": {"electronic_permittivity": 12.6, "refractive_index": 3.55, "principal_refractive_indices": [3.547, 3.547, 3.547], "birefringence": 0.0, "reflectance_below_the_gap": 0.314, "electronic_polarisability_Å3_per_formula_unit": 9.3, "electronic_permittivity_tensor": [[12.6, 0, 0], [0, 12.6, 0], [0, 0, 12.6]], "born_charges_e": [{"site": "Ir", "mean": -3.06, "tensor": [[-3.06, -0.51, -0.6], [-0.6, -3.06, -0.51], [-0.51, -0.6, -3.06]]}, {"site": "As", "mean": 2.85, "tensor": [[2.85, 0.38, 0.2], [0.2, 2.85, 0.38], [0.38, 0.2, 2.85]]}, {"site": "S", "mean": 0.21, "tensor": [[0.21, 0.03, 0.48], [0.48, 0.21, 0.03], [0.03, 0.48, 0.21]]}]}, "ground_state": {"method": "r²SCAN", "program": "dft", "energy_above_hull_meV_per_atom": 6, "magnetic_order": "none"}, "notes_on_the_results": {"notes": ["The remaining notes are on the crystal's structure and ground state.", "The crystal lies 6 meV per atom above another structure of this formula, one built by analogy with a form of IrSbS, in space group Pca2_1."]}, "run_times": {"this_property": ["HSE06 single point (12 atoms, 3×3×3 k-mesh): 12 s on 16 vCPUs (AMD EPYC).", "HSE06 DFPT permittivity and Born charges with their ground state (12 atoms, 3×3×3 k-mesh, further k-points of its own for the field's response): 56 s on 16 vCPUs (AMD EPYC).", "Together these used 18 vCPU-minutes."]}}